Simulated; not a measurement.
{"step": "Ir(CH2CHCH2)2* → Ir(CH2CHCH2)(CH2CCH2)* + H*", "face": "IrSi(011)", "about": "Part of a network of reactions for the thermal atomic layer deposition of IrSi on itself. The slab was cut from the crystal at rev-vdW-DF2's lattice (a = 5.556, b = 3.295, c = 6.265 Å), and is 7.4 Å thick, with its lowest 50% of atoms held and Si outermost. In rev-vdW-DF2 it had the lowest surface energy, by only 1 to 3%, of 38 endings of 9 low-index faces that aren't polar, each in its smallest cell, at chemical potentials midway between those of the film's equilibria with its two neighbouring solids. In rev-vdW-DF2's tests of this slab with Cl, CO and an adatom, a finer k-mesh than the energies' moved an energy of adsorption by up to 0.03 eV (1.6%), and more held layers by 0.07 eV (4.1%), where the percentages are of those energies' mean size.", "method": "Plane-wave PAW DFT in our DFT code. rev-vdW-DF2 made the structures and vibrations, from starts that learned potentials proposed, and r²SCAN+rVV10, optB88-vdW and RPBE are single points on those structures. optB88-vdW is close kin to rev-vdW-DF2, so their agreement shows little, and RPBE has no dispersion, so it binds large fragments too weakly. A star marks what is adsorbed. Each fragment is alone in its cell on a clean face, where a film that grows is crowded and rough. Energies are electronic, with no zero-point energy unless they say so. The slab is Ir48Si48, with its lowest 48 atoms held, in a cell of 1.57 nm² by 25 Å, with a dipole correction. Its k-mesh is 2×2 shifted for structures and 2×2 shifted for energies, which are extrapolated from a Gaussian smearing of 0.2 eV. Each energy had a search for lower electronic states. rev-vdW-DF2's also tested for a magnet, and the other methods have spin only where it found one. Wavenumbers are with the slab held still, so by the reduced mass the stretch of a bond to one of its atoms is too low, by up to about half where that atom is much the lighter. Reactants and products are each at their lowest found, and apart, from runs that aren't among those timed here. Atoms count as bonded within 1.22 times the sum of their covalent radii plus 0.1 Å, and hollows of different stacking aren't told apart.", "search": "The learned potential PET-MAD began 18 scans and 40 guesses with the bonds half made, and refined the lowest, which it also tried at 24 other places. Another learned potential climbed from 32 copies of the lowest tops. DFT tried 1 of the lowest paths, and a lower one may exist. Moves between sites and conformers are taken to be faster than the step. One calculator jumped between all these structures, which is the likely cause of any warning on its trajectory's energy.", "known_errors": ["Against 15 barriers of small molecules on Ru, Rh, Ir and NiAl, derived from measurements (three are those of functionals that match molecular beams, one of them RPBE), the mean absolute error was 0.41 eV (46% of the mean size) in rev-vdW-DF2, 0.50 (55%) in r²SCAN+rVV10, 0.35 (39%) in optB88-vdW and 0.16 (18%) in RPBE. On average rev-vdW-DF2 put the 7 from the gas 0.56 eV (77%) too low, the 5 splittings on the surface 0.29 eV (31%) too low and the 3 recombinations 0.28 eV (22%) too high. In rev-vdW-DF2, 29 differences between them of over 0.2 eV (0.87 on average) were 58% off, and 86% had the right sign. So rev-vdW-DF2 missed our pass mark (0.2 eV and 25%, with differences under 50% off and 85% right in sign). RPBE met it. Trends between faces are barely tested. No measured case had a halogen, a precursor or a large ligand, or was on Mo or a silicide.", "In all 26 whole reactions that were checked against tabulated enthalpies (of metal halides, carbonyls and RuO₄), all four methods put the way from the gaseous precursor to the film too far uphill, by a mean 1.6 to 1.9 eV a molecule (47% to 57% of the mean size). Their spread doesn't show this error, and how it's shared among the steps is unknown.", "A random 162 steps were searched again on PET-MAD alone, about three times as hard and from another seed. In rev-vdW-DF2 its top was over 0.1 eV lower (about 14% of a typical barrier) in 24, and that much higher in 11. Only 10 of the lower ones were converged saddles that lead to the products, and those were at most 0.5 eV lower.", "As a test of the program alone, VASP made r²SCAN+rVV10 single points on the same structures for 1099 steps of smaller fragments without spin. Its barriers differed from our DFT code's by a mean 0.004 eV (0.6% of their mean size), and by at most 0.03."], "outcome": "The top is a saddle that was converged on DFT's forces, with a negative curvature along its mode. DFT relaxations from its two sides gave the structures before and after it. Those could stop at 0.05 eV/Å, so either may be a shelf and no true minimum.", "top_above_the_reactants_eV": {"rev-vdW-DF2": 0.91, "r²SCAN+rVV10": 0.83, "optB88-vdW": 1.04, "RPBE": 0.99, "range": "0.21 eV, 22% of their mean size (0.21 eV without RPBE)"}, "reaction_energy_eV": {"rev-vdW-DF2": -0.31, "r²SCAN+rVV10": -0.49, "optB88-vdW": -0.14, "RPBE": -0.27, "range": "0.35 eV, 116% of their mean size (0.35 eV without RPBE)", "signs": "agree"}, "rates": {"about": "By transition-state theory, at kT/h over the highest in free energy of the top and the two sides, with no tunnelling, diffusion or count of equivalent paths. Where two fragments meet, a constant is per site, and is to be multiplied by both coverages. The adsorbate's atoms vibrate harmonically on a rigid slab, with imaginary modes and those under 50 cm⁻¹ raised to that, which understates the entropy of what is loosely bound.", "°C": [200, 300, 400], "forward": {"rev-vdW-DF2_zero_point_change_to_the_top_eV": -0.16, "rev-vdW-DF2_prefactor_over_the_top_at_300_°C_per_s": "1.4e+13", "log10_rate_constant_per_s": {"rev-vdW-DF2": [5.0, 6.5, 7.6], "r²SCAN+rVV10": [5.9, 7.2, 8.2], "optB88-vdW": [3.7, 5.4, 6.6], "RPBE": [4.1, 5.8, 6.9], "range": [2.2, 1.8, 1.6], "range_without_RPBE": [2.2, 1.8, 1.6]}}, "backward": {"rev-vdW-DF2_zero_point_change_to_the_top_eV": -0.02, "rev-vdW-DF2_prefactor_over_the_top_at_300_°C_per_s": "9.0e+12", "log10_rate_constant_per_s": {"rev-vdW-DF2": [0.2, 2.4, 4.0], "r²SCAN+rVV10": [-0.9, 1.5, 3.2], "optB88-vdW": [0.6, 2.7, 4.3], "RPBE": [-0.4, 2.0, 3.6], "range": [1.5, 1.2, 1.1], "range_without_RPBE": [1.5, 1.2, 1.1]}}}, "in_rev-vdW-DF2": {"apart": {"Ir(CH2CHCH2)2*": "Ir to 4 Ir and 2 Si; C to 1 Si; C to 1 Ir", "Ir(CH2CHCH2)(CH2CCH2)*": "Ir to 4 Ir and 2 Si; C to 1 Si (×2); C to 1 Ir", "H*": "H to 1 Ir"}, "along_the_path": {"before": {"eV_against_the_top_on_the_structures_mesh": -0.31, "parting_C5–H6_Å": 1.13, "bonded": "Ir to 4 Ir and 2 Si; C to 1 Si; C to 1 Ir"}, "top": {"eV_against_the_top_on_the_structures_mesh": 0.0, "parting_C5–H6_Å": 1.54, "bonded": "Ir to 4 Ir and 2 Si; C to 1 Si; C to 1 Ir; H to 1 Si"}, "after": {"eV_against_the_top_on_the_structures_mesh": -0.66, "parting_C5–H6_Å": 2.6, "bonded": "Ir to 4 Ir and 2 Si; C to 1 Si; C to 1 Ir; H to 1 Si"}}, "at_the_top": {"bonds_to_the_slab_Å": {"Ir1–Si(s)": [2.33, 2.71], "Ir1–Ir(s)": [2.83, 2.86, 2.98, 3.0], "C2–Si(s)": [1.93], "C5–Ir(s)": [2.1], "H6–Si(s)": [1.6]}, "own_bonds_Å": {"C2–C5": 1.54, "Ir1–C7": 2.18, "C5–C7": 1.45, "Ir1–C10": 2.26, "Ir1–C13": 2.15, "C10–C13": 1.41, "Ir1–C15": 2.23, "C13–C15": 1.43}, "bader_charge_e": -1.33, "bader_charges_e": {"Ir1": -0.1, "C2": -0.59, "C5": -0.17, "C7": -0.09, "C10": -0.09, "C13": -0.06, "C15": -0.12}, "work_function_eV": {"clean": 4.95, "with_it": 4.27}, "d_band_centre_of_the_bonded_atoms_when_clean_eV": -2.11, "largest_move_of_a_slab_atom_Å": 0.27, "wavenumbers_cm-1": "797i 73 84 99 106 127 164 201 241 305 324 354 396 406 455 550 562 630 670 762 791 811 828 847 913 920 958 972 999 1000 1036 1074 1110 1183 1208 1223 1353 1382 1419 1445 1469 1681 2940 2961 2994 3007 3017 3042 3062 3101 3115", "structure_Å": "Ir1 0.00 0.00 1.08; C2 3.10 -1.02 1.94; H3 2.41 -1.43 2.69; H4 4.10 -0.94 2.41; C5 2.58 0.33 1.41; H6 3.83 1.20 1.57; C7 1.57 1.11 2.10; H8 1.51 2.15 1.79; H9 1.55 1.00 3.19; C10 -0.52 -1.80 2.33; H11 0.27 -2.53 2.54; H12 -1.43 -2.22 1.91; C13 -0.54 -0.60 3.07; H14 0.23 -0.40 3.81; C15 -1.46 0.44 2.71; H16 -2.48 0.16 2.42; H17 -1.37 1.41 3.21; Si(s) 0.01 -0.12 -1.63; Ir(s) 0.75 -2.30 -0.70; Ir(s) 0.20 2.22 -0.90; Ir(s) 2.23 0.19 -0.66; Ir(s) -1.87 -1.28 -0.68; Si(s) -1.76 1.13 0.05; Si(s) 3.12 -1.92 0.24; Si(s) 4.34 1.37 0.06"}}, "run_times": ["a search for a fragment's poses with the learned potential PET-MAD (113 atoms): 831 s on 16 vCPUs (AMD EPYC).", "a search for a step's saddles with the learned potential PET-MAD (113 atoms): 593 s on 16 vCPUs (AMD EPYC).", "rev-vdW-DF2 search for a saddle and its ends in our DFT code, with the learned potential PET-MAD choosing the steps (113 atoms): 716 s on 16 vCPUs (Intel Xeon).", "rev-vdW-DF2 relaxation of a slab in our DFT code (96 atoms): 55 s on 16 vCPUs (AMD EPYC).", "rev-vdW-DF2 single point on a slab in our DFT code, with a search for lower electronic states, 3 runs (96 to 113 atoms): 29 to 342 s each on 16 vCPUs (AMD EPYC).", "r²SCAN+rVV10 single point on a slab in our DFT code, with a search for lower electronic states, 2 runs (96 to 113 atoms): 116 to 221 s each on 16 vCPUs (AMD EPYC).", "optB88-vdW single point on a slab in our DFT code, with a search for lower electronic states, 2 runs (96 to 113 atoms): 31 to 42 s each on 16 vCPUs (AMD EPYC).", "RPBE single point on a slab in our DFT code, with a search for lower electronic states, 2 runs (96 to 113 atoms): 21 to 123 s each on 16 vCPUs (AMD EPYC, Intel Xeon).", "searches for saddles and their ends with a learned potential, and not DFT (113 atoms): 8 s on one shared H100.", "rev-vdW-DF2 force constants of an adsorbate by finite differences in our DFT code, 3 runs (113 atoms): 579 to 866 s each on 16 vCPUs (AMD EPYC)."]}